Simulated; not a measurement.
{"formula": "Ba2Bi2O7", "space_group": "Imma", "property": "point defect", "of": {"defect": "Sn on Bi's site", "site": ["Bi", "4d", 0.25, 0.25, 0.75]}, "method": {"name": "HSE06 supercell at one k-point, with the atoms held where r²SCAN left them after a search in PBEsol, and corrected for its size", "program": "VASP 6.6.1, with our DFT code for the band gap and the permittivities, and pydefect 0.10.1 for the correction"}, "notes": ["This Sn has no valence electron left to give once the defect's charge is −1, so at +1 the further holes are on the host's atoms. Only the nearest neighbours are listed, so longer bonds may be left out."], "caution": "Some of these results are doubtful; see the notes after them.", "structure": {"cell": {"a": 8.011, "b": 11.038, "c": 8.175}, "sites": [["Ba", "4a", 0, 0, 0], ["Ba", "4c", 0.25, 0.25, 0.25], ["Bi", "4b", 0, 0, 0.5], ["Bi", "4d", 0.25, 0.25, 0.75], ["O", "4e", 0, 0.25, 0.8512], ["O", "8h", 0, 0.0915, 0.2851], ["O", "16j", 0.204, 0.1192, 0.5673]], "relaxed_in": "r²SCAN", "starting_structure": "a guess, made by putting other elements into another crystal's structure, and relaxing or resizing it with learned potentials"}, "values": {"host_band_gap_eV": 1.43, "stable_charges": [1, -1], "transition_levels": [{"charges": "+1/-1", "above_valence_band_eV": 0.78, "below_conduction_band_eV": 0.65}]}, "ground_state": {"method": "r²SCAN", "program": "our DFT code", "energy_above_hull_meV_per_atom": 0, "magnetic_order": "none"}, "notes_on_the_results": {"notes": ["Charges from +1 to −1 were calculated, in a supercell of 88 atoms whose images lie 11.4 Å apart. There, at one mean-value k-point, away from Γ, VASP relaxed ten defect structures with PBEsol, and then, with r²SCAN, the best at each charge that the defect held. A relaxation stops, often at its first step in the second functional, once it is predicted to gain under 4 meV more in the first or 8 meV in the second, and that gain is counted. One that runs out of steps may have up to 50 meV left. The size correction (after Kumagai and Oba) uses a static permittivity of 16.5 to 19.4 by axis. Of two sites it is on the one that is lowest at a charge of −1, by 0.20 eV in PBEsol. Its other charges were started only there, and on another site its levels may differ.", "VASP then ran HSE06 on three of the defect's structures and on the perfect cell, with the atoms held. Those are the states that were stable in r²SCAN or might become so, and the hybrid hasn't tested any other charge. The valence-band top is the perfect cell's highest level, moved by r²SCAN's step from its k-point to the true top, and the gap of 1.4 eV is HSE06's by our DFT code. These values leave out spin–orbit coupling, which widens the ground state's gap by 0.03 eV.", "As the Fermi level rises through the gap, the defect's charge goes from +1 to −1. (+1/−1) lies 0.78 eV above the valence-band top and 0.65 eV below the conduction-band bottom. It takes more than one electron at once (negative U), and there the charge 0 lies 0.51 eV higher.", "Counting from the valence-band top, the study from r²SCAN's energies, in the same gap, has (+1/−1) at 0.69 eV.", "At a charge of −1, it has 6 O at 2.07 to 2.14 Å, where Bi had 6 O at 2.11 to 2.17 Å. At a charge of +1, it has 6 O at 1.97 to 2.16 Å, where Bi had 6 O at 2.11 to 2.17 Å, and lies 0.3 Å off the site, and one O atom has moved 0.8 Å off its site, and two O have formed a bond of 1.56 Å.", "At a charge of +1, HSE06 leaves a force of 0.8 eV/Å, net of any in the perfect cell, on an atom, so that state might gain up to some tenths of an eV by relaxing.", "Not every starting structure settled in the search for a distortion that traps a hole at a charge of −1, so a lower state at a charge of 0 may have been missed.", "The remaining notes are on the crystal's structure and ground state.", "At its size, the gap in r²SCAN is typically 20 to 40% too narrow, by our tests, and can be under half the real one."], "on_the_method": {"known_error": "Only two deep acceptors' levels were checked, which were 0.06 and 0.13 eV deeper than measured."}}, "run_times": {"this_property": ["Our DFT code, r²SCAN single point (22 atoms, 3×3×3 k-mesh): 15 s on 4 vCPUs (AMD EPYC).", "Our DFT code, HSE06 single point with band energies (22 atoms, 48 k-points, bands at 3 k-points): 19 min on 16 vCPUs (AMD EPYC).", "Our DFT code, r²SCAN single point with band energies (22 atoms, 4×4×4 k-mesh, bands at 4 k-points): 18 s on 4 vCPUs (AMD EPYC).", "Our DFT code, r²SCAN DFPT Γ-point phonons, permittivity and Born charges with their ground state (22 atoms, 4×4×4 k-mesh, further k-points of its own for the field's response): 2.5 min on 16 vCPUs (AMD EPYC).", "pydefect, finite-size charge corrections, 18 runs: 2 to 4 s each on 4 vCPUs, summing to 52 s.", "Its runs, timed or not, include those on the perfect crystal, and the semilocal search for the defect's structures."]}}